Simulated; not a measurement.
{"title": "A matched pair for the selective deposition of HfO₂: HfCl₄, with Si(nPr)Cl₃ as the inhibitor, on Ru(0001) and on HfO₂", "precursor": "HfCl₄ [hafnium tetrachloride]", "inhibitor": "Si(nPr)Cl₃ [trichloro(propyl)silane]", "co-reactant": "H₂O [water]", "series": ["Selective deposition: HfCl₄ [hafnium tetrachloride], after each inhibitor, on two surfaces. The first is bare Ru(0001), and the second is amorphous HfO₂ with 6.7 OH per nm²"], "method": "Plane-wave PAW DFT, on periodic slabs. Learned potentials quenched any glass and proposed the poses and paths, and r²SCAN+rVV10 refined the lowest, so it gives the structures, bond lengths and charges. The other functionals' energies are single points on those structures, with hybrids only where the slab has a gap. A lower pose or path may exist, and only a few sorts of first reaction were searched. On a layer those were up to three sorts at what is left of the surface, and one attack on the inhibitor.", "known_errors": "Such calculations failed our test of whether they predict a measured selectivity. A kinetic rule, which we fixed beforehand, turned their energies into a call of growth on one surface, on the other, or with no selectivity. It was right for 22 of 50 published cases (44%), where always saying “no selectivity” is right for 25. Of the 25 selective cases it got 6 and had 3 backwards, and it called 9 of the other 25 selective. Where all the functionals agreed it was right for 19 of 38. On 24 further cases it got 11, as does that same guess. This tests the slabs, the energies and that rule together, and says nothing of any one energy's accuracy. The simpler comparisons of rates that are given here weren't tested themselves, and neither they nor the methods' agreement should be read as a forecast of whether or where a film grows. Each surface is one small, ideal patch, which is taken to stay as it is. A rate is that of the most reactive site that was found, however scarce, so a face with few such sites can seem as reactive as one with many. Steps, grain boundaries, dirt, later reactions, the precursor's decomposition in the gas and the growth of nuclei are left out, so a ratio of first steps' rates isn't a film's selectivity. This method's transition states missed our check against measurements: r²SCAN+rVV10 put 18 of 19, mostly of small molecules on silicon and metals, lower against the gas than experiments do, and was off by 0.38 eV on average (76% of their mean size, or 3.7 decades in a rate at 250 °C), and rev-vdW-DF2 by 0.30 eV (59%). A second check judged r²SCAN+rVV10's mean errors by pass marks that we fixed beforehand. Its measurements are mostly of small molecules, and its desorptions mostly of weakly bound ones, near 200 K. The 55 free-energy barriers to desorption from metals were 22% off, mostly too high, which passes, but is no better than guessing one value for all (rev-vdW-DF2 was 30% off, mostly too low, and misses). Without Au and Ag r²SCAN+rVV10's error is 32%, which would miss. The 31 on bare oxides and graphite were 18% off, which passes (rev-vdW-DF2 was 29% off, and misses). The 20 prefactors of desorption were 1.5 decades off, mostly too high, which only just passes, but is no better than guessing one value for all. The 16 free-energy barriers to a first reaction on metals were 26% off, mostly too low, which misses (rev-vdW-DF2 was 26% off, mostly too low, and misses). The 14 free-energy barriers to a layer's decomposition on metals were 51% off, mostly too high, which misses, and is no better than guessing one value for all (rev-vdW-DF2 was 50% off, and misses). The worst was four times too high, in a perfect layer that left its fragments no free site, and 3 more layers gave no value. The 10 chances that a precursor reacts at a collision were 4.2 decades off, too high in 8, which misses, and is no better than guessing one value for all (rev-vdW-DF2 was 4.0 decades off, too high in 8, and misses). About half of those references are our estimates from the dose that saturates a face, whereas the calculation is for its best site. The 12 chances that H₂ or CH₄ reacts at a collision with a metal were 1.6 decades off, too high in 12, which passes (rev-vdW-DF2 was 1.0 decades off, too high in 10, and passes). The 43 full layers' densities were 27% off, which misses. On metals the outcome was right for 42 of 43 molecules that react on heating, and 18 of 27 that leave whole, which misses. Another 5 of its slowest cases hadn't ended. No rate was checked for a precursor of Mo, Ru or Hf, on a native oxide, or for any precursor on a layer.", "definitions": "Energies are electronic ones, in eV, with no zero-point term. A binding energy, a top and a reaction energy count from the surface and the molecule apart, and are negative where they lie lower. A reaction's top is its highest saddle, or what stands in for one, and its products may lie higher still. Its barrier is that top above the whole molecule's bound state, as it's given. No barrier was searched between that state and the gas or a path's start, so the desorption barrier is taken as the binding's size. A reaction's values are those of the site where its path was followed, and its product may lie lower at another. A table of the fastest reaction's rates takes each method's own fastest at each temperature. But on a layer each reaction's way in from the gas was followed too, and gives the top where it's the harder step. A layer's loss counts from the intact layer, with any co-reactant apart. It's that of one of the better-held molecules, so a weaker one may go sooner, and the last ones later. A method that has no value for it is given r²SCAN+rVV10's in the fates. Those and the uptakes are a freshly dosed layer's, before any co-reactant. A star marks what is bound to the surface, and ·H a molecule or ligand that has taken up a hydrogen.", "rates": {"about": "Rates are by transition-state theory, from each named method's energies on r²SCAN+rVV10's structures, with a value for each temperature. The spread is the range of the methods' logarithms. rev-vdW-DF2 and optB88-vdW are close kin, so their agreement shows little. Gases are ideal, with their translation, rigid rotation, symmetry number and spin. Calculated vibrations are r²SCAN+rVV10's harmonic ones, of the whole molecule and of the surface's light atoms that it engages. A small imaginary one counts as real, and any under 50 cm⁻¹ is raised to that. Vibrations from the clean face are r²SCAN+rVV10's harmonic ones for the same sort of state without the inhibitor, so they leave out any entropy that crowding takes. Estimated vibrations come from a rule of ours, which turns a gas's rigid motions into soft vibrations and is fitted to calculated ones, so their prefactors are only typical ones. On 919 calculated states, most of them outside that fit, it misses the free energy's thermal part by 12% on average (about 13-fold in a rate at 280 °C), and by far more with bulky ligands, so it's shifted to match a like calculated state where there is one. Every site is taken to cover 0.2 nm², to match the calculated one, to ignore its neighbours and to trap each molecule that strikes it while it's empty. Desorption follows from that by detailed balance. “At once” marks a constant over kT/h, about 10¹³ s⁻¹, where this theory fails and no spread is given. A reaction's rate is how fast an unreacted site is converted for good, if that were its only reaction. A product can fall back until its by-product leaves, or until a further step uses it up, which is assumed to take a second. Only the time that a site spends unreacted is counted, so a rate can exceed that step's. A layer's group that leaves as a molecule counts as lost only once it's in the gas. The rate includes the wait for a molecule, so it can't exceed the collisions, and methods that all reach that limit may still differ on the barrier. Tunnelling, other conformers and a weakly bound molecule's free gliding are left out, so the spread isn't the whole error. These are single steps on an ideal face, and not rates of growth.", "celsius": [150, 250, 350], "pressures_Pa": {"precursor": 10, "inhibitor": 100, "co-reactant": 100}}, "surfaces": {"Ru(0001)": {"is": "bare Ru(0001)", "work_function_eV": {"r²SCAN+rVV10": 5.15}}, "HfO₂": {"is": "amorphous HfO₂ with 6.7 OH per nm²", "note": "This is one patch of 1.2 nm² of one glass, whose sites differ from each other and from other patches'.", "slab's_band_edges_from_the_vacuum_eV": {"r²SCAN+rVV10": {"highest_filled": -5.69, "lowest_empty": -1.4}, "HSE06-D3(BJ)": {"highest_filled": -6.39, "lowest_empty": -1.07}}}}, "precursor_on_the_clean_surfaces": {"Ru(0001)": {"cell": "1.01 nm², 64 atoms before the gas, 3×3 k-points and 510 eV", "whole_molecule": {"held_by": "4 bonds between its Hf and the face's Ru and 3 bonds between its Cl and the face's Ru", "shortest_distances_Å": {"its Hf to the face's Ru": 2.54, "its Cl to the face's Ru": 2.45}, "its_most_stretched_bond": "Hf–Cl, by 10%", "bader_charge_of_the_bound_molecule_e": -0.32, "binding_energy_eV": {"r²SCAN+rVV10": -2.91, "rev-vdW-DF2": -2.4, "optB88-vdW": -2.38, "spread": "0.53 eV (18%)"}, "vibrations": "calculated", "desorption": {"log10_prefactor_per_second_at_250_C": 17.1, "log10_rate_constant_per_second": {"r²SCAN+rVV10": [-16.3, -9.9, -5.6], "rev-vdW-DF2": [-10.2, -5.0, -1.4], "optB88-vdW": [-9.9, -4.7, -1.2], "spread": [6.4, 5.2, 4.4]}}}, "fastest_reaction_by_r²SCAN+rVV10_at_250_C": {"equation": "HfCl₄ → HfCl₃* + Cl*", "doubts": ["Some of these results are doubtful; see the notes after them."], "sort": "scission of its Hf–Cl bond", "lengths_at_its_top_Å": {"Hf–Cl, parting": 4.21}, "bader_charge_of_the_gas's_atoms_at_its_end_e": -0.28, "reaction_energy_eV": {"r²SCAN+rVV10": -2.92, "rev-vdW-DF2": -2.41, "optB88-vdW": -2.32, "spread": "0.60 eV (21%)"}, "vibrations": "calculated", "log10_prefactor_per_second_at_250_C": 12.7, "notes_on_the_results": {"doubts": ["By r²SCAN+rVV10 at 250 °C its product mostly falls back, so its rate rests on the assumed further step, and would be higher if that is quicker, as when its parts move apart on the metal or one of them desorbs.", "Its saddle is very loose, or another motion's."]}}}, "HfO₂": {"cell": "1.19 nm², 105 atoms before the gas, 1×1 k-points and 540 eV", "whole_molecule": {"held_by": "2 bonds between its Hf and the face's O, 1 bond between its Cl and the face's Hf and 2 hydrogen bonds between its Cl and the face's H", "shortest_distances_Å": {"its Hf to the face's O": 2.13, "its Cl to the face's Hf": 2.75, "its Cl to the face's H": 2.24}, "its_most_stretched_bond": "Hf–Cl, by 9%", "bader_charge_of_the_bound_molecule_e": -0.12, "binding_energy_eV": {"r²SCAN+rVV10": -2.85, "rev-vdW-DF2": -2.36, "optB88-vdW": -2.59, "HSE06-D3(BJ)": -3.03, "ωB97M-V": -3.01, "spread": "0.67 eV (24%)"}, "vibrations": "calculated", "desorption": {"log10_prefactor_per_second_at_250_C": 17.6, "log10_rate_constant_per_second": {"r²SCAN+rVV10": [-15.0, -8.7, -4.5], "rev-vdW-DF2": [-9.2, -4.1, -0.6], "optB88-vdW": [-11.9, -6.3, -2.5], "HSE06-D3(BJ)": [-17.2, -10.5, -6.0], "ωB97M-V": [-16.9, -10.3, -5.9], "spread": [8.0, 6.4, 5.4]}}}, "fastest_reaction_by_r²SCAN+rVV10_at_250_C": {"equation": "O–H* + HfCl₄ → O–HfCl₃* + HCl", "sort": "exchange of its Cl with the face's O–H", "lengths_at_its_top_Å": {"O–H, parting": 1.39, "H–Cl, forming": 1.43, "Hf–O, forming": 1.88}, "reaction_energy_with_the_by_product_in_the_gas_eV": {"r²SCAN+rVV10": -1.53, "rev-vdW-DF2": -1.23, "optB88-vdW": -1.38, "HSE06-D3(BJ)": -1.68, "ωB97M-V": -1.65, "spread": "0.45 eV (29%)"}, "desorption_barrier_of_the_by_product_eV": {"r²SCAN+rVV10": 0.39, "rev-vdW-DF2": 0.37, "optB88-vdW": 0.41, "HSE06-D3(BJ)": 0.42, "ωB97M-V": 0.34, "spread": "0.08 eV (21%)"}, "vibrations": "calculated", "log10_prefactor_per_second_at_250_C": 12.5}, "other_reactions": [{"equation": "HfCl₄ → HfCl₃* + Cl*", "r²SCAN+rVV10": {"reaction_energy_eV": -2.65}, "notes_on_the_results": {"doubts": ["At 250 °C its product mostly falls back."]}}]}}, "inhibitor_on_the_clean_surfaces": {"Ru(0001)": {"cell": "1.01 nm², 64 atoms before the gas, 3×3 k-points and 510 eV", "whole_molecule": {"held_by": "2 bonds between its Cl and the face's Ru", "shortest_distances_Å": {"its Cl to the face's Ru": 2.6}, "bader_charge_of_the_bound_molecule_e": -0.05, "binding_energy_eV": {"r²SCAN+rVV10": -1.11, "rev-vdW-DF2": -0.83, "optB88-vdW": -0.91, "spread": "0.28 eV (25%)"}, "vibrations": "calculated", "desorption": {"log10_prefactor_per_second_at_250_C": 17.7, "log10_rate_constant_per_second": {"r²SCAN+rVV10": [5.3, 7.7, 9.3], "rev-vdW-DF2": [8.6, 10.4, 11.5], "optB88-vdW": [7.6, 9.5, 10.8], "spread": [3.3, 2.7, 2.2]}}}, "fastest_reaction_by_r²SCAN+rVV10_at_250_C": {"equation": "Si(nPr)Cl₃ → SiC₃H₇Cl* + Cl* + Cl*, in which further bonds part too", "doubts": ["Some of these results are doubtful; see the notes after them."], "sort": "scission of its Si–Cl bond", "lengths_at_its_top_Å": {"Si–Cl, parting": 2.14}, "bader_charge_of_the_gas's_atoms_at_its_end_e": -0.69, "reaction_energy_eV": {"r²SCAN+rVV10": -4.07, "rev-vdW-DF2": -3.61, "optB88-vdW": -3.47, "spread": "0.60 eV (15%)"}, "vibrations": "calculated", "log10_prefactor_per_second_at_250_C": 12.4, "notes_on_the_results": {"doubts": ["Bonds other than its own changed too, and the energies include that.", "Its reaction energy is that of a lower form of the product, to which no way was calculated."]}}, "other_reactions": [{"equation": "Si(nPr)Cl₃ → SiC₃H₇* + Cl* + Cl* + Cl*", "doubts": ["Some of these results are doubtful; see the notes after them."], "r²SCAN+rVV10": {"reaction_energy_eV": -4.7}, "notes_on_the_results": {"doubts": ["Its reaction energy is that of a lower form of the product, to which no way was calculated."]}}]}, "HfO₂": {"cell": "1.19 nm², 105 atoms before the gas, 1×1 k-points and 540 eV", "doubts": ["Some of these results are doubtful; see the notes after them."], "whole_molecule": {"held_by": "1 bond between its Si and the face's O, 1 bond between its Cl and the face's Hf and 3 hydrogen bonds between its Cl and the face's H", "shortest_distances_Å": {"its Si to the face's O": 1.72, "its Cl to the face's Hf": 2.85, "its Cl to the face's H": 2.13}, "its_most_stretched_bond": "Si–Cl, by 14%", "bader_charge_of_the_bound_molecule_e": 0.05, "binding_energy_eV": {"r²SCAN+rVV10": -0.95, "rev-vdW-DF2": -0.71, "optB88-vdW": -0.93, "HSE06-D3(BJ)": -1.16, "ωB97M-V": -1.02, "spread": "0.45 eV (47%)"}, "vibrations": "calculated"}, "fastest_reaction_by_r²SCAN+rVV10_at_250_C": {"equation": "O–H* + Si(nPr)Cl₃ → O–Si(nPr)Cl₂* + HCl", "doubts": ["Some of these results are doubtful; see the notes after them."], "sort": "exchange of its Cl with the face's O–H", "lengths_at_its_top_Å": {"O–H, parting": 0.96, "Si–Cl, parting": 2.06, "H–Cl, forming": 2.87, "Si–O, forming": 2.31}, "desorption_barrier_of_the_by_product_eV": {"r²SCAN+rVV10": 0.3, "rev-vdW-DF2": 0.26, "optB88-vdW": 0.32, "HSE06-D3(BJ)": 0.33, "ωB97M-V": 0.27, "spread": "0.07 eV (23%)"}, "vibrations": "calculated", "log10_prefactor_per_second_at_250_C": 13.2, "notes_on_the_results": {"doubts": ["A stretch of its way has no located saddle, and a higher one may lie there."]}}, "other_reactions": [{"equation": "Si(nPr)Cl₃ → Si(nPr)Cl₂* + Cl*", "doubts": ["Some of these results are doubtful; see the notes after them."], "r²SCAN+rVV10": {"reaction_energy_eV": -1.77}, "notes_on_the_results": {"doubts": ["Another proposed path, which might be lower, came to nothing in DFT."]}}, {"equation": "Si(nPr)Cl₃ → SiC₃H₇Cl₂* + Cl*", "no_result": "DFT followed it, but its top, its product or its rate was unsound, so its values are left out. As calculated it wasn't clearly faster than those that are given, though it might be."}], "notes_on_the_results": {"doubts": ["The face has rearranged under the bound molecule, in that 1 of its Hf–O bonds parted. The binding includes that, and no barrier to it was searched for."]}}}, "inhibitor_layers": {"Ru(0001)": {"form": "a layer of SiC₃H₇Cl and Cl from Si(nPr)Cl₃, held by Si–Ru and Cl–Ru bonds (Si(nPr)Cl₃ → SiC₃H₇Cl* + 2 Cl*)", "doubts": ["Some of these results are doubtful; see the notes after them."], "molecules_in_the_cell": 2, "molecules_per_nm2": 1.3, "height_Å": 5.3, "bonds_to_the_face_of_its_largest_fragment": {"Si–Ru": {"for_each_molecule": 2.0, "mean_Å": 2.35}, "Cl–Ru": {"for_each_molecule": 1.0, "mean_Å": 2.51}}, "share_of_the_face_hidden_from_above": 0.64, "widest_opening_from_above_Å": 4.7, "widest_opening_with_one_missing_Å": 6.9, "energy_of_adding_the_first_eV": {"r²SCAN+rVV10": -4.3, "rev-vdW-DF2": -3.79, "optB88-vdW": -3.65, "spread": "0.65 eV (15%)"}, "loss_by_heat": {"equation": "C₃H₇ClSi* → C₃H₇* + ClSi*", "doubts": ["Some of these results are doubtful; see the notes after them."], "reaction_energy_eV": {"r²SCAN+rVV10": 0.27, "rev-vdW-DF2": 0.27, "optB88-vdW": 0.35, "spread": "0.08 eV (30%)"}, "vibrations": "estimated", "log10_rate_of_crossing_its_top_per_molecule_per_second": {"r²SCAN+rVV10": [3.9, 5.7, 7.0], "rev-vdW-DF2": [4.4, 6.1, 7.3], "optB88-vdW": [3.8, 5.7, 6.9], "spread": [0.6, 0.4, 0.4]}, "notes_on_the_results": {"doubts": ["By r²SCAN+rVV10 at 250 °C its product mostly falls back, so its rate of crossing is an upper limit on its decomposing by this path.", "A stretch of its way has no located saddle, and a higher one may lie there.", "Its top has no imaginary vibration among the atoms that were moved, so it's very flat, or needs more of the face to move.", "In C₃H₇ClSi* → C₃H₇* + ClSi* nothing was followed to the gas. Its products lie where the path ended, which may be far above their lowest places. So the molecule may decompose nearly as fast as it crosses that top."]}}, "notes_on_the_results": {"doubts": ["A lone molecule's first product reacted further as DFT relaxed it, and the layer is of what it became. In a crowded layer that might not happen."]}}, "HfO₂": {"form": "a layer of SiC₃H₇Cl₂ from Si(nPr)Cl₃, held by Si–O bonds, in place of some of the face's H (Si(nPr)Cl₃ + H* → SiC₃H₇Cl₂* + HCl)", "molecules_in_the_cell": 3, "molecules_per_nm2": 2.5, "height_Å": 4.2, "bonds_to_the_face": {"Si–O": {"for_each_molecule": 1.0, "mean_Å": 1.61}, "Cl–Hf": {"for_each_molecule": 0.3, "mean_Å": 3.03}}, "share_of_the_face_hidden_from_above": 0.82, "widest_opening_from_above_Å": 2.7, "widest_opening_with_one_missing_Å": 5.2, "face's_protons_left_in_the_cell": {"O–H": 5}, "energy_of_adding_the_first_eV": {"r²SCAN+rVV10": -1.02, "rev-vdW-DF2": -0.87, "optB88-vdW": -1.08, "HSE06-D3(BJ)": -1.16, "ωB97M-V": -1.11, "spread": "0.29 eV (28%)"}, "loss_by_heat": {"equation": "C₃H₇Cl₂OSi* + H* → C₃H₈Cl₂OSi", "doubts": ["Some of these results are doubtful; see the notes after them."], "note": "In r²SCAN+rVV10 its top is crossed far faster than this, and the rate is set by the escape of what leaves.", "reaction_energy_with_the_by_product_adsorbed_eV": {"r²SCAN+rVV10": 1.08, "rev-vdW-DF2": 1.03, "optB88-vdW": 1.02, "HSE06-D3(BJ)": 1.09, "ωB97M-V": 1.12, "spread": "0.10 eV (9%)"}, "reaction_energy_with_the_by_product_in_the_gas_eV": {"r²SCAN+rVV10": 2.61, "rev-vdW-DF2": 2.35, "optB88-vdW": 2.67, "HSE06-D3(BJ)": 2.68, "ωB97M-V": 2.79, "spread": "0.44 eV (17%)"}, "vibrations": "calculated", "log10_rate_per_molecule_per_second": {"r²SCAN+rVV10": [-11.1, -5.4, -1.5], "rev-vdW-DF2": [-7.9, -2.8, 0.6], "optB88-vdW": [-11.7, -5.9, -1.9], "HSE06-D3(BJ)": [-11.9, -6.0, -2.0], "ωB97M-V": [-13.1, -7.0, -2.9], "spread": [5.2, 4.2, 3.5]}, "notes_on_the_results": {"doubts": ["The layer is crowded, in that its weakest molecule gains 0.5 eV less than a lone one in r²SCAN+rVV10. Any one molecule's loss can relieve that, so a fast loss may only thin the layer."]}}, "loss_by_H₂O": {"equation": "C₃H₇Cl₂OSi* + H₂O → C₃H₈Cl₂OSi + OH*", "doubts": ["Some of these results are doubtful; see the notes after them."], "reaction_energy_with_the_by_product_in_the_gas_eV": {"r²SCAN+rVV10": 0.94, "rev-vdW-DF2": 0.85, "optB88-vdW": 1.08, "HSE06-D3(BJ)": 1.12, "ωB97M-V": 1.08, "spread": "0.27 eV (29%)"}, "vibrations": "calculated", "log10_rate_per_molecule_per_second": {"r²SCAN+rVV10": [-2.6, -1.1, -0.6], "rev-vdW-DF2": [-2.2, -1.5, -1.0], "optB88-vdW": [-4.2, -1.9, -0.9], "HSE06-D3(BJ)": [-4.7, -2.4, -1.4], "ωB97M-V": [-4.3, -2.5, -1.9], "spread": [2.5, 1.4, 1.3]}, "notes_on_the_results": {"doubts": ["The layer is crowded, in that its weakest molecule gains 0.5 eV less than a lone one in r²SCAN+rVV10. Any one molecule's loss can relieve that, so a fast loss may only thin the layer."]}}}}, "precursor_on_a_full_layer": {"Ru(0001)": {"note": "These take the layer as given, though r²SCAN+rVV10 doesn't show it to stay at 150 or 250 or 350 °C.", "doubts": ["Some of these results are doubtful; see the notes after them."], "not_searched": ["No further reaction was searched, since in the learned potential the precursor reacts freely with the face itself."], "whole_molecule": {"held_by": "bonding of its Hf to the face's Ru, bonding of its Hf to an inhibitor's Cl and bonding of its Cl to the face's Ru", "shortest_distances_Å": {"its Hf to the face's Ru": 2.75, "its Hf to an inhibitor's Cl": 2.49}, "height_of_its_Hf_above_the_undisturbed_layer's_highest_heavy_atom_Å": -3.2, "bader_charge_of_the_bound_molecule_e": -0.12, "binding_energy_eV": {"r²SCAN+rVV10": -2.41, "rev-vdW-DF2": -1.99, "optB88-vdW": -2.05, "spread": "0.42 eV (17%)"}, "vibrations": "estimated", "desorption": {"log10_prefactor_per_second_at_250_C": 17.6, "log10_rate_constant_per_second": {"r²SCAN+rVV10": [-10.4, -5.0, -1.4], "rev-vdW-DF2": [-5.4, -1.0, 2.0], "optB88-vdW": [-6.1, -1.6, 1.5], "spread": [5.0, 4.0, 3.4]}}}, "fastest_reaction_by_r²SCAN+rVV10_at_250_C": {"equation": "HfCl₄ → HfCl₃* + Cl*", "doubts": ["Some of these results are doubtful; see the notes after them."], "sort": "scission of its Hf–Cl bond", "lengths_at_its_top_Å": {"Hf–Cl, parting": 2.7}, "reaction_energy_eV": {"r²SCAN+rVV10": -2.84, "rev-vdW-DF2": -2.41, "optB88-vdW": -2.41, "spread": "0.43 eV (15%)"}, "vibrations": "from the clean face and estimated", "log10_prefactor_per_second_at_250_C": 13.1, "notes_on_the_results": {"doubts": ["Its own way in had a hump, which isn't counted, since in the learned potential another pose gets to the face more easily. No path between the two was searched.", "The search moved inhibitors by up to 3.3 Å across the face, and the energies include that. No barrier to those moves was calculated, so the layer may block more than this shows."]}}, "notes_on_the_results": {"doubts": ["The search moved inhibitors by up to 1.6 Å across the face, and the energies include that. No barrier to those moves was calculated, so the layer may block more than this shows."]}}, "HfO₂": {"cell": "1.19 nm², with 141 atoms in the slab and its layer, 1×1 k-points and a cutoff of 540 eV", "doubts": ["Some of these results are doubtful; see the notes after them."], "not_searched": ["The products of scission of its Hf–Cl bond were only the bound precursor, with a bridging ligand."], "whole_molecule": {"held_by": "bonding of its Hf to the face's O, bonding of its Cl to the face's Hf and bonding of its Hf to an inhibitor's Cl", "shortest_distances_Å": {"its Hf to an inhibitor's Cl": 2.81, "its Cl to the face's Hf": 2.69, "its Hf to the face's O": 2.13}, "height_of_its_Hf_above_the_undisturbed_layer's_highest_heavy_atom_Å": -2.6, "bader_charge_of_the_bound_molecule_e": -0.08, "binding_energy_eV": {"r²SCAN+rVV10": -0.94, "rev-vdW-DF2": -0.79, "optB88-vdW": -1.12, "HSE06-D3(BJ)": -1.2, "ωB97M-V": -1.06, "spread": "0.41 eV (44%)"}, "vibrations": "estimated", "desorption": {"log10_prefactor_per_second_at_250_C": 18.2, "log10_rate_constant_per_second": {"r²SCAN+rVV10": [7.2, 9.3, 10.7], "rev-vdW-DF2": [8.9, 10.7, 11.9], "optB88-vdW": [5.0, 7.5, 9.2], "HSE06-D3(BJ)": [4.0, 6.8, 8.6], "ωB97M-V": [5.7, 8.1, 9.7], "spread": [4.9, 3.9, 3.3]}}}, "other_reactions": [{"equation": "O–[C₃H₇Cl₂Si]* + HfCl₄ → O–HfCl₃* + [C₃H₇Cl₂Si]Cl*, where the inhibitor's group is in square brackets", "doubts": ["Some of these results are doubtful; see the notes after them."], "r²SCAN+rVV10": {"reaction_energy_eV": 0.77}, "notes_on_the_results": {"doubts": ["At 250 °C its product mostly falls back.", "Its saddle wasn't followed down to the reactants and the products.", "Other bonds changed too, or an inhibitor was pushed up, and the energies include that."]}}], "notes_on_the_results": {"doubts": ["Other bonds changed too, or an inhibitor was pushed up, and the energies include that."]}}}, "precursor_on_a_layer_with_one_molecule_missing": {"Ru(0001)": {"note": "These take the layer as given, though r²SCAN+rVV10 doesn't show it to stay at 150 or 250 or 350 °C.", "not_searched": ["No further reaction was searched, since in the learned potential the precursor reacts freely with the face itself."], "whole_molecule": {"held_by": "bonding of its Hf to the face's Ru and bonding of its Cl to the face's Ru", "shortest_distances_Å": {"its Cl to the face's Ru": 2.47, "its Hf to the face's Ru": 2.52}, "height_of_its_Hf_above_the_undisturbed_layer's_highest_heavy_atom_Å": -1.2, "bader_charge_of_the_bound_molecule_e": -0.35, "binding_energy_eV": {"r²SCAN+rVV10": -3.0, "rev-vdW-DF2": -2.5, "optB88-vdW": -2.51, "spread": "0.50 eV (17%)"}, "vibrations": "estimated", "desorption": {"log10_prefactor_per_second_at_250_C": 17.6, "log10_rate_constant_per_second": {"r²SCAN+rVV10": [-17.4, -10.7, -6.2], "rev-vdW-DF2": [-11.5, -5.9, -2.2], "optB88-vdW": [-11.5, -6.0, -2.2], "spread": [5.9, 4.8, 4.0]}}}, "fastest_reaction_by_r²SCAN+rVV10_at_250_C": {"equation": "HfCl₄ → HfCl₃* + Cl*", "doubts": ["Some of these results are doubtful; see the notes after them."], "sort": "scission of its Hf–Cl bond", "lengths_at_its_top_Å": {"Hf–Cl, parting": 3.11}, "reaction_energy_eV": {"r²SCAN+rVV10": -2.97, "rev-vdW-DF2": -2.48, "optB88-vdW": -2.45, "spread": "0.52 eV (18%)"}, "vibrations": "from the clean face and estimated", "log10_prefactor_per_second_at_250_C": 13.1, "notes_on_the_results": {"doubts": ["By r²SCAN+rVV10 at 250 °C its product mostly falls back, so its rate rests on the assumed further step, and would be higher if that is quicker, as when its parts move apart on the metal or one of them desorbs.", "Its saddle wasn't followed down to the reactants and the products.", "The search moved inhibitors by up to 3.2 Å across the face, and the energies include that. No barrier to those moves was calculated, so the layer may block more than this shows."]}}}, "HfO₂": {"cell": "1.19 nm², with 129 atoms in the slab and its layer, 1×1 k-points and a cutoff of 540 eV", "not_searched": ["The products of scission of its Hf–Cl bond didn't keep their bonds as DFT relaxed them."], "whole_molecule": {"held_by": "bonding of its Hf to the face's O and bonding of its Cl to the face's Hf", "shortest_distances_Å": {"its Cl to the face's Hf": 3.02, "its Hf to the face's O": 2.2}, "height_of_its_Hf_above_the_undisturbed_layer's_highest_heavy_atom_Å": -3.7, "bader_charge_of_the_bound_molecule_e": -0.11, "binding_energy_eV": {"r²SCAN+rVV10": -1.88, "rev-vdW-DF2": -1.49, "optB88-vdW": -1.8, "HSE06-D3(BJ)": -2.14, "ωB97M-V": -2.16, "spread": "0.67 eV (36%)"}, "vibrations": "estimated", "desorption": {"log10_prefactor_per_second_at_250_C": 18.4, "log10_rate_constant_per_second": {"r²SCAN+rVV10": [-4.0, 0.3, 3.2], "rev-vdW-DF2": [0.6, 4.0, 6.3], "optB88-vdW": [-3.0, 1.1, 3.9], "HSE06-D3(BJ)": [-7.1, -2.2, 1.1], "ωB97M-V": [-7.3, -2.4, 0.9], "spread": [7.9, 6.4, 5.4]}}}, "fastest_reaction_by_r²SCAN+rVV10_at_250_C": {"equation": "O–H* + HfCl₄ → O–HfCl₃* + HCl", "doubts": ["Some of these results are doubtful; see the notes after them."], "sort": "exchange of its Cl with the face's O–H", "lengths_at_its_top_Å": {"O–H, parting": 1.48, "H–Cl, forming": 1.38, "Hf–O, forming": 2.16}, "reaction_energy_with_the_by_product_in_the_gas_eV": {"r²SCAN+rVV10": -0.91, "rev-vdW-DF2": -0.66, "optB88-vdW": -0.91, "HSE06-D3(BJ)": -1.16, "ωB97M-V": -1.13, "spread": "0.50 eV (55%)"}, "desorption_barrier_of_the_by_product_eV": {"r²SCAN+rVV10": 0.29, "rev-vdW-DF2": 0.28, "optB88-vdW": 0.33, "HSE06-D3(BJ)": 0.32, "ωB97M-V": 0.28, "spread": "0.05 eV (17%)"}, "vibrations": "calculated and from the clean face and estimated", "log10_prefactor_per_second_at_250_C": 13.1, "notes_on_the_results": {"doubts": ["Other bonds changed too, or an inhibitor was pushed up, and the energies include that."]}}, "other_reactions": [{"equation": "O–[C₃H₇Cl₂Si]* + HfCl₄ → O–HfCl₃* + [C₃H₇Cl₂Si]Cl*, where the inhibitor's group is in square brackets", "doubts": ["Some of these results are doubtful; see the notes after them."], "r²SCAN+rVV10": {"reaction_energy_eV": -0.52}, "notes_on_the_results": {"doubts": ["At 250 °C its product mostly falls back.", "Its saddle wasn't followed down to the reactants and the products.", "Other bonds changed too, or an inhibitor was pushed up, and the energies include that."]}}]}}, "comparison": {"about": "These are calculated steps on ideal slabs, and no forecast of whether or where a film grows, even where the methods agree. A rule that we built on such steps called 22 of 50 published cases of selective deposition rightly (44%), where always saying “no selectivity” gets 25. What follows comes from the same states as the rates above. The precursor's uptake is how often an empty site gains it for at least a second. Where the bound molecule stays that long, every collision is assumed to count, less any that a calculated saddle before that state turns back. Otherwise it's the collisions times the chance of its likeliest reaction that leaves its central atom there. It has a range where a product can fall back or carry that atom off, or where the whole molecule, if it ignored its neighbours, would fill most sites but leaves within a second, as the further step that uses that state up takes a second or no time. Where r²SCAN+rVV10 has a by-product leave within that second, its calculated exit is the further step, and gives no range. By our own criterion the inhibitor stays where a lone molecule takes the layer's form within 100 s at 100 Pa, and then can't return to the gas within a second. A form that loses an H to a metal, or an acidic one to a bare metallic nitride's N or a metal's adsorbed O (whose hop to the metal is assumed), stays instead unless it's over 0.2 eV uphill in free energy, with that H adsorbed or gone as H₂ at 0.1 Pa, and always where we lack the H's energy. The layer is then taken to be complete, unless heat removes one of its molecules, or takes one over the top of a scission on a metal (other than a β hydrogen's), within a second, which may only thin it, and the precursor then has no rate. Nor has it where a form that wouldn't last crosses such a top, or loses one of two fragments other than H, sooner than it returns to the gas. Otherwise, where no form stays the surface is taken to be clean, though a few molecules may still break there, and where only another form does, whose layer wasn't calculated, the precursor has no rate. A layer is full by our own cut-off on what a further molecule gains, and a missing molecule's site is as it was before the inhibitor came. Further bonds, cross-links and reactions of a molecule's leftover ligands are left out, and only a few sorts of loss were searched. A form that has given off a by-product is assumed not to return, though on a hydroxylated oxide it might, by taking a neighbouring OH's proton.", "the_inhibitor's_fate": {"Ru(0001)": {"r²SCAN+rVV10": ["thins or decomposes", "thins or decomposes", "thins or decomposes"], "rev-vdW-DF2": ["thins or decomposes", "thins or decomposes", "thins or decomposes"], "optB88-vdW": ["thins or decomposes", "thins or decomposes", "thins or decomposes"]}, "HfO₂": {"r²SCAN+rVV10": ["stays", "stays", "stays"], "rev-vdW-DF2": ["stays", "stays", "thins or decomposes"], "optB88-vdW": ["stays", "stays", "stays"], "HSE06-D3(BJ)": ["stays", "stays", "stays"], "ωB97M-V": ["stays", "stays", "stays"]}}, "log10_of_the_precursor's_uptake_on_Ru(0001)_over_that_on_HfO₂": {"without the inhibitor": {"r²SCAN+rVV10": [0.0, 0.0, 0.0], "rev-vdW-DF2": [0.0, 0.0, 0.0], "optB88-vdW": [0.0, 0.0, 0.0], "spread": [0.0, 0.0, 0.0]}}, "at_250_C": {"the inhibitor": "By r²SCAN+rVV10, on Ru(0001) the inhibitor thins or decomposes, and on HfO₂ it stays. On Ru(0001) heat breaks up a better-held molecule of the layer in very roughly 10^-6 s (C₃H₇ClSi* → C₃H₇* + ClSi*, +0.3 eV), though its fragments may rejoin. What that leaves can differ from the calculated gap. On Ru(0001) the layer is of what a lone molecule went on to become (Si(nPr)Cl₃ → SiC₃H₇Cl* + 2 Cl*) after scission of its Si–Cl bond, which might not happen in a crowd. On HfO₂ H₂O removes a better-held molecule of the layer in about 10^1 s (C₃H₇Cl₂OSi* + H₂O → C₃H₈Cl₂OSi + OH*, +0.9 eV), which may only thin it, as it's crowded. What that leaves can differ from the calculated gap. On HfO₂ one more molecule would still lower the free energy, by about 0.2 eV, so a real layer may be denser, and may block better. On HfO₂ each of its molecules keeps a reactive group on its Si, whose further reactions are left out. The film's own surface is like HfO₂, so in this model further doses of the inhibitor would fare on the film as they do there.", "without the inhibitor": "By r²SCAN+rVV10, on Ru(0001) the precursor binds by 2.9 eV and stays, and is assumed to be taken up at every collision, which is an upper limit, as any barrier on its way in is left out. On HfO₂ the precursor binds by 2.8 eV and stays, and is assumed to be taken up at every collision, which is an upper limit, as any barrier on its way in is left out. Its calculated uptake is within tenfold on the two by all 3 methods. It's over 1 s⁻¹ on both by all 3 methods."}}}